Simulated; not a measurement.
{"formula": "Ti2Pd4Cu3", "space_group": "C2/m", "property": "electric field gradients and quadrupole couplings", "method": {"name": "r²SCAN", "program": "our DFT code", "known_error": "In our tests on 74 crystals, 83 quadrupole couplings of various elements lay typically 10% from the measured ones, and within 25% four times in five, though small ones can be far off."}, "notes": ["The gradients are for atoms at rest. Vzz is the tensor's principal value of largest size. A coupling is the size of eQVzz/h, for the isotope's tabulated quadrupole moment Q (Stone, IAEA, INDC(NDS)-0833, 2021). A site's number counts its element's sites in the structure's order."], "caution": "Some of these results are doubtful; see the notes after them.", "values": {"sites": {"Ti": {"Vzz_1e21_V_per_m2": 1.81, "asymmetry": 0.41, "isotope": "49Ti", "quadrupole_coupling_size_MHz": 10.8, "highest_NQR_line_MHz": 2.28}, "Pd1": {"Vzz_1e21_V_per_m2": -4.92, "asymmetry": 0.51, "isotope": "105Pd", "quadrupole_coupling_size_MHz": 78.5, "highest_NQR_line_MHz": 22.5}, "Pd2": {"Vzz_1e21_V_per_m2": 5.03, "asymmetry": 0.4, "isotope": "105Pd", "quadrupole_coupling_size_MHz": 80.3, "highest_NQR_line_MHz": 23.4}, "Cu1": {"Vzz_1e21_V_per_m2": -4.56, "asymmetry": 0.19, "Vzz_axis": "at 46° to its shortest bond (to Pd)", "isotope": "63Cu", "quadrupole_coupling_size_MHz": 24.3, "highest_NQR_line_MHz": 12.2}, "Cu2": {"Vzz_1e21_V_per_m2": 2.0, "asymmetry": 0.87, "Vzz_axis": "along its bonds to Pd and Ti", "isotope": "63Cu", "quadrupole_coupling_size_MHz": 10.7, "highest_NQR_line_MHz": 5.96}}}, "structure": {"cell": {"a": 8.389, "b": 3.831, "c": 8.06, "beta": 106}, "sites": [["Ti", "4i", 0.3278, 0, 0.773], ["Pd", "4i", 0.0116, 0, 0.3341], ["Pd", "4i", 0.336, 0, 0.1112], ["Cu", "2a", 0, 0, 0], ["Cu", "4i", 0.3373, 0, 0.4495]], "relaxed_in": "r²SCAN", "starting_structure": "a calculated one from the Alexandria database"}, "ground_state": {"method": "r²SCAN", "program": "our DFT code", "energy_above_hull_meV_per_atom": 36, "magnetic_order": "none"}, "notes_on_the_results": {"notes": ["By Löwdin's projections, Cu1's d orbitals hold 9.73 electrons, and dxy + dx²−y² − (dxz + dyz)/2 − dz² is −0.03, with z along the axis of Vzz; Cu2's d orbitals hold 9.72 electrons, and dxy + dx²−y² − (dxz + dyz)/2 − dz² is +0.02, with z along the axis of Vzz. These counts move charge from anions to cations, so they compare only between sites with like neighbours, and to about 0.03 electron. A positive imbalance makes Vzz more positive, but uneven p orbitals, which aren't counted, often outweigh it.", "The gradient at Pd1 and Pd2 is what is left of large parts that cancel. In our repeats of gradients over 0.3 × 10²¹ V/m² that passed our other checks, our DFT code's and VASP's sizes differed by over a quarter at 3 of 36 sites of Pd and 12 of 55 of Pt.", "At Ti, Pd1 and Pd2, a coarser mesh of k-points may change the gradient by up to a quarter, or by 0.04 × 10²¹ V/m² where it is small.", "Where the asymmetry is near 1, Vzz's sign and axis say little."]}, "run_times": {"this_property": ["Our DFT code, r²SCAN single point with electric field gradients, 2 runs (9 atoms): 26 s (1,600 k-points) and 64 s (3,456 k-points) on 16 vCPUs (AMD EPYC).", "Our DFT code, r²SCAN single point (9 atoms, 768 k-points): 17 s on 16 vCPUs (AMD EPYC).", "Together these used 29 vCPU-minutes."]}}